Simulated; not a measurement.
{"formula": "MnInCl3", "space_group": "C2/m", "property": "relaxed structure and formation energy", "method": {"name": "r²SCAN+U+rVV10 (U = 1.7 eV on Mn)", "program": "dft", "known_error": "On oxides and halides with a U in our tests, it missed measured formation enthalpies by 0.03 eV per atom and volumes by 2% on average. Its competing phases and elements may have used any of our builds. Put on one zero, their energies agreed within 0.13 meV per atom in nine of ten, but about one magnetic run in fifty ended in another state."}, "notes": ["A learned potential took the relaxation's first steps, and DFT finished it. No distortion of lower symmetry was looked for, except any that an order of spins or orbitals brings, so the crystal may be unstable against one.", "The hull is built from a list of measured and predicted phases of these elements, in the same method. Most of those were relaxed by a learned potential and then loosely by DFT, which in a few left the potential's cell as it was.", "The energies of the metals with a U, and of O₂, F₂ and Cl₂, each have a shift that is fitted to measured formation enthalpies.", "A label such as Cl1 counts that element's sites, in the structure's order.", "The formation energy is relative to Mn's fitted energy, fcc In and Cl₂'s fitted energy.", "Its gap is called direct or indirect in the zone of the magnetic cell, which is twice as large as the crystal's primitive cell and folds its bands.", "In our tests on five chlorides and bromides, the gap in r²SCAN with a U was up to 1.5 eV too narrow.", "r²SCAN+U+rVV10 can choose the wrong magnetic order, or give one to a crystal that really has none."], "structure": {"cell": {"a": 17.171, "b": 3.727, "c": 8.817, "beta": 99.08}, "sites": [["Mn", "4i", 0.1983, 0, 0.3293], ["In", "4i", 0.3984, 0, 0.0876], ["Cl", "4i", 0.0694, 0, 0.1607], ["Cl", "4i", 0.2551, 0, 0.8323], ["Cl", "4i", 0.3369, 0, 0.4952]], "relaxed_in": "r²SCAN+U+rVV10 (U = 1.7 eV on Mn)", "before_relaxation": {"source": "a calculated one from the Alexandria database", "space_group": "C2/m", "cell": {"a": 17.338, "b": 3.795, "c": 9.161, "beta": 100.7}, "sites": [["Mn", "4i", 0.1999, 0, 0.3307], ["In", "4i", 0.3954, 0, 0.0765], ["Cl", "4i", 0.0724, 0, 0.1627], ["Cl", "4i", 0.252, 0, 0.8218], ["Cl", "4i", 0.3352, 0, 0.5041]]}}, "values": {"formation_energy_eV_per_atom": -1.343, "energy_above_hull_meV_per_atom": 31, "band_gap_eV": 2.96, "gap_is_direct": false, "least_direct_gap_eV": 2.97, "density_g_per_cm3": 3.29, "volume_Å3_per_atom": 27.86, "magnetic_order": "antiferromagnetic", "kind_of_order_is_decided_in_this_method": true, "net_moment_μB_per_formula_unit": 0.0, "dimensions_of_bonding": 2, "is_polar": false, "nearest_neighbours_Å": {"Mn–Cl": 2.46, "In–Cl": 2.99}, "neighbours": {"Mn": "6 Cl at 2.46 to 2.59 Å [MnCl₆ octahedron, angles 86 to 95°]", "In": "7 Cl at 2.99 to 3.45 Å and 2 In at 3.73 Å [1 more Cl at 3.90 Å]", "Cl1": "1 Mn at 2.46 Å and 4 In (2 at 2.99 and 2 at 3.45 Å)", "Cl2": "2 Mn at 2.55 Å (94° apart) and 3 In (1 at 3.06 and 2 at 3.39 Å)", "Cl3": "3 Mn (2 at 2.56 and 1 at 2.59 Å)"}, "shortest_distances_of_other_pairs_Å": {"Mn–Mn": 3.73}, "lowest_mixture_of_other_formulas": [{"formula": "MnCl2", "space_group": "R-3m", "share_of_atoms": 0.6, "formation_energy_eV_per_atom": -1.635, "structure_is_from": "the Materials Project"}, {"formula": "In7Cl9", "space_group": "Pa-3", "share_of_atoms": 0.356, "formation_energy_eV_per_atom": -1.074, "structure_is_from": "the Materials Project"}, {"formula": "In", "share_of_atoms": 0.044}], "energy_above_that_mixture_meV_per_atom": 20}, "notes_on_the_results": {"notes": ["Through its 6 Cl, Mn shares edges with 4 Mn and 3 In, and corners with 4 In. Through its 7 Cl, In shares faces with 3 In, edges with 3 Mn and 4 In, and corners with 4 Mn.", "The strongest bonds, judged by their lengths, form layers, and the shortest contact between those is Cl–Cl at 3.40 Å.", "The crystal lies 31 meV per atom above another structure of this formula, one built by analogy with a form of TlMnCl₃, in space group Pnma. That structure has a formation energy of −1.373 eV per atom and 24.6 Å³ per atom, and is listed with 20 atoms in its primitive cell. On its own mesh of k-points, that structure's gap is 2.4 eV in r²SCAN+U+rVV10 (a full calculation may find another magnetic order, and a gap that differs by about 1 eV).", "Occupations of the d shells' natural orbitals, out of 1 for each spin, with U = 1.7 eV on Mn: Mn, majority 1.00 × 4, 0.99 and minority 0.10, 0.09, 0.03, 0.02 × 2."]}, "run_times": {"relaxation_and_ground_state": ["The learned potential PET-OMat, first guess at the structure, which DFT may not use (10 atoms): 11 s on 4 vCPUs (AMD EPYC).", "r²SCAN+U+rVV10 single point, 4 runs (10 atoms, spin-polarised): from 14 s to 17 s (both of those: 36 k-points, light settings) on 4 vCPUs (Intel Xeon), summing to 63 s.", "r²SCAN+U+rVV10 single point, 9 runs (spin-polarised, light settings): from 9 s (20 atoms, 18 k-points) to 16 s (40 atoms, 10 k-points) on 16 vCPUs (Intel Xeon), summing to 1.8 min.", "r²SCAN+U+rVV10 relaxation, 4 runs (spin-polarised): from 17 s (10 atoms, 150 k-points, 2 steps) to 23 s (10 atoms, 36 k-points, 9 steps) on 16 vCPUs (Intel Xeon), summing to 79 s.", "r²SCAN+U+rVV10 single point with band energies, 3 runs (20 atoms, 80 k-points, spin-polarised): from 25 s (bands at 15 k-points) to 49 s (bands at 17 k-points) on 16 vCPUs (Intel Xeon), summing to 2.0 min.", "Together these used 87 vCPU-minutes."]}}